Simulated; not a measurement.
{"series": "The step along [001] between (110) terraces, on the (320) faces of fcc crystals", "what_changes": "the crystal", "about": "These values are gathered from the members' own records, and the series may have further members that aren't given here. A pair of members is compared in the methods that have both. The methods disagree on it if two put it in opposite orders, each by more than any stated margin, and it's otherwise too close to tell if one is within that margin. Signs are counted likewise. A percentage is null where the mean size is within the margin. Agreement between methods doesn't show that they're right.", "quantities": [{"quantity": "the step's energy, in meV/Å", "methods_and_checks": [{"for": ["Cu", "Rh"], "about": "Single points in VASP on PBEsol's structures, each stretched to the method's own bulk lattice, at 0 K and with no reconstruction. The slabs are about 18 Å thick, with 0.3 eV of smearing. The method missed our check against 13 measured step energies: r²SCAN+rVV10 was within 20% on Cu, Ag, Pt and Pb, but far off on TiN(111) and Nb(110). Its dipoles were 28% and 76% under two measured ones."}, {"for": ["Ir"], "about": "Single points in VASP on PBEsol's structures, each stretched to the method's own bulk lattice, at 0 K and with no reconstruction. The slabs are about 24 Å thick, with 0.3 eV of smearing. The method missed our check against 13 measured step energies: r²SCAN+rVV10 was within 20% on Cu, Ag, Pt and Pb, but far off on TiN(111) and Nb(110). Its dipoles were 28% and 76% under two measured ones."}], "members": [{"member": "Cu", "note": "The thinner slab moves PBEsol's dipole of 0.033 debye by 0.021, so the dipoles are only rough.", "r²SCAN+rVV10": 48.0, "PBEsol": 45.6, "RPBE": 33.6, "LDA": 49.5}, {"member": "Ir", "note": "The thinner slab moves PBEsol's dipole of -0.011 debye by 0.018, so the dipoles are only rough.", "r²SCAN+rVV10": 85.7, "PBEsol": 87.1, "RPBE": 72.0, "LDA": 89.6}, {"member": "Rh", "note": "In r²SCAN+rVV10, spin lowers the thinner slab by 19 meV for each period of step, so that method's values, which are without spin, aren't of its lowest state. The other methods weren't tried with spin. The thinner slab moves PBEsol's dipole of 0.019 debye by 0.030, so the dipoles are only rough.", "r²SCAN+rVV10": 76.9, "PBEsol": 76.8, "RPBE": 61.1, "LDA": 80.8}], "agreement": {"margin": 3.0, "all methods": {"on_each_member's_sign": {"agree": 3, "disagree": 0}, "on_each_pair's_order": {"agree": 3, "disagree": 0}}, "PBEsol against r²SCAN+rVV10": {"on_each_member's_sign": {"agree": 3, "disagree": 0}, "on_each_pair's_order": {"agree": 3, "disagree": 0}, "mean_difference": -0.367, "mean_absolute_difference_as_percent_of_the_mean_size": 1.9, "mean_absolute_difference_in_changes_between_members_as_percent_of_their_mean_size": 10.1}, "RPBE against r²SCAN+rVV10": {"on_each_member's_sign": {"agree": 3, "disagree": 0}, "on_each_pair's_order": {"agree": 3, "disagree": 0}, "mean_difference": -14.6, "mean_absolute_difference_as_percent_of_the_mean_size": 20.8, "mean_absolute_difference_in_changes_between_members_as_percent_of_their_mean_size": 5.6}, "LDA against r²SCAN+rVV10": {"on_each_member's_sign": {"agree": 3, "disagree": 0}, "on_each_pair's_order": {"agree": 3, "disagree": 0}, "mean_difference": 3.1, "mean_absolute_difference_as_percent_of_the_mean_size": 4.4, "mean_absolute_difference_in_changes_between_members_as_percent_of_their_mean_size": 6.4}}}, {"quantity": "the step's dipole, in debye for each period", "methods_and_checks": [{"for": ["Cu", "Rh"], "about": "Single points in VASP on PBEsol's structures, each stretched to the method's own bulk lattice, at 0 K and with no reconstruction. The slabs are about 18 Å thick, with 0.3 eV of smearing. The method missed our check against 13 measured step energies: r²SCAN+rVV10 was within 20% on Cu, Ag, Pt and Pb, but far off on TiN(111) and Nb(110). Its dipoles were 28% and 76% under two measured ones."}, {"for": ["Ir"], "about": "Single points in VASP on PBEsol's structures, each stretched to the method's own bulk lattice, at 0 K and with no reconstruction. The slabs are about 24 Å thick, with 0.3 eV of smearing. The method missed our check against 13 measured step energies: r²SCAN+rVV10 was within 20% on Cu, Ag, Pt and Pb, but far off on TiN(111) and Nb(110). Its dipoles were 28% and 76% under two measured ones."}], "members": [{"member": "Cu", "note": "The thinner slab moves PBEsol's dipole of 0.033 debye by 0.021, so the dipoles are only rough.", "r²SCAN+rVV10": 0.033, "PBEsol": 0.033, "RPBE": 0.032, "LDA": 0.032}, {"member": "Ir", "note": "The thinner slab moves PBEsol's dipole of -0.011 debye by 0.018, so the dipoles are only rough.", "r²SCAN+rVV10": -0.018, "PBEsol": -0.011, "RPBE": -0.013}, {"member": "Rh", "note": "In r²SCAN+rVV10, spin lowers the thinner slab by 19 meV for each period of step, so that method's values, which are without spin, aren't of its lowest state. The other methods weren't tried with spin. The thinner slab moves PBEsol's dipole of 0.019 debye by 0.030, so the dipoles are only rough.", "PBEsol": 0.019, "RPBE": 0.012, "LDA": 0.021}]}]}